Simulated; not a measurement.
{"material": "amorphous SiO₂/largely crystalline HfO₂ with an oxide layer of 75% Be and 25% Mg", "family": "dipole layers between amorphous silica and largely crystalline hafnia", "design": {"dopant": "Be", "codopant": "Mg", "share": 25}, "added_cations_1e14_per_cm2": {"Be": 5.44, "Mg": 1.81}, "method": "Learned potentials made this structure. NEP89 quenched the two films, and PET-MAD relaxed them, and then, with every mass set to 25 u, melted the middle of the stack at 5000 K, held it at 3200 K for 4.5 ps, cooled it to 1400 K in 9 ps and then to 100 K, and relaxed it. r²SCAN at 500 eV (PAW, Γ point, dipole correction) then relaxed it for up to 12 steps, towards 0.12 eV/Å. Atoms tagged 0 stayed where the potentials put them, and those tagged 2 moved as one body. The undoped stacks' and crystalline oxides' values were calculated beforehand in the DFT code, with the same PAW files. A threshold shift is the vacuum step of a blank, which is the same stack with a layer of HfO₂, less this stack's.", "check_against_measurements": "This method missed its check: for six elements, differences between mean shifts were 0.32 V off, where 0.25 was allowed and predicting no change gives 0.44. That supports a large change's direction, and not its size. The other quantities are unchecked. No measured shift was compared for Be.", "limits": "There is no silicon channel, gate metal or fixed charge, and the layer was put at the interface by hand. The potentials have no explicit long-range electrostatics. PET-MAD's energies favour large dipoles more than r²SCAN's do, so it probably exaggerates differences between layers. The slab's free faces can set its gap. The melt's height is fixed by an assumed volume for each oxide, which the added thickness mostly repeats.", "note": "This is one small glass. Its step scatters from glass to glass by 0.6 to 1.2 V, depending on the layer, so only the mean of many is a prediction. A state's shares are as the DFT code divides it among the atoms, and another division would give other shares.", "zero_of_the_shifts": "The blank only adds HfO₂ to HfO₂, which should shift nothing, yet its vacuum step lies 0.26 ± 0.05 V from that of the stack with no layer, for an unknown cause. So the zero of these shifts is unsure by about that much, and those from the blank were mostly more negative than the measured ones.", "threshold_shift_of_all_cells_V": {"mean": 0.016, "standard_error": 0.08, "cells": 127, "mean_from_the_stack_with_no_layer": 0.277}, "r2SCAN": {"vacuum_step_hafnia_less_silica_eV": -1.732, "slab_gap_eV": 3.95, "highest_filled_state_shares": {"O": 0.94, "Si": 0.03, "Hf": 0.0, "Be": 0.02, "Mg": 0.0}, "lowest_empty_state_shares": {"O": 0.4, "Si": 0.0, "Hf": 0.6, "Be": 0.0, "Mg": 0.0}, "threshold_shift_V": 0.109, "largest_force_left_eV_per_angstrom": 0.066, "dopants": {"Be": {"effective_coordination_number": 3.09, "oxygen_bond_angstrom": 1.557, "share_of_its_oxygens_on_Si": 0.41, "share_of_its_oxygens_on_Hf": 0.59}, "Mg": {"effective_coordination_number": 4.87, "oxygen_bond_angstrom": 2.049, "share_of_its_oxygens_on_Si": 0.4, "share_of_its_oxygens_on_Hf": 0.6}}, "Si_O_Si_bridges": 44, "oxygens_on_one_Si": 8, "O_O_bonds": 0}, "structure_from_the_learned_potentials": {"cell_angstrom": [10.5, 10.5, 28.0], "elements": "O Si O Si O O O Si Si Si Si O O O O O O O Si O O O O O O O O Si Si O O O Si Si Si Si O O O O O Si O Si Si O O Si O O O Si Si Si O O Si O O O O O O O O O O Si Si O O Si O O O O Hf O Hf O Hf O O O O O O O Hf O O O O Hf O Hf Hf Hf Hf Hf O O O O O O O O Hf Hf O O O O O O O O Hf Hf O O Hf O Hf O O Hf O Hf O Hf O O Hf O Hf O Hf Hf O Hf O O O O Be Be Be O Mg Mg O O O Be O Be Be O", "tags": "1110001101110111100011001101110100101100111100011110000000010000010000011221121111111212211212212211222212111121112221121222222221121121221211221111111111111111", "positions_angstrom": [[8.498, 4.141, 11.919], [3.491, 2.913, 13.738], [6.863, 2.77, 10.034], [8.991, 2.382, 6.554], [5.299, 9.043, 7.453], [9.316, 6.219, 5.468], [7.908, 0.73, 16.656], [8.484, 0.644, 11.944], [4.609, 7.704, 8.036], [1.547, 3.878, 11.535], [7.17, 3.213, 11.561], [1.711, 9.925, 10.232], [9.418, 9.768, 7.815], [9.527, 1.04, 13.126], [6.964, 5.631, 9.926], [2.771, 7.713, 11.894], [4.341, 5.162, 9.794], [3.86, 3.095, 8.341], [1.38, 1.75, 6.913], [6.755, 5.609, 5.46], [2.814, 3.811, 12.542], [4.504, 7.847, 9.665], [10.026, 8.776, 5.467], [5.055, 3.831, 6.202], [5.958, 4.323, 11.893], [8.622, 0.928, 10.321], [8.08, 2.36, 7.908], [4.21, 8.076, 11.276], [9.546, 5.354, 11.514], [8.978, 6.82, 12.0], [10.437, 7.407, 7.666], [7.279, 1.777, 12.347], [5.292, 5.45, 6.134], [2.692, 6.386, 6.485], [2.522, 0.648, 9.61], [8.342, 5.941, 9.094], [5.234, 6.753, 11.804], [9.6, 5.382, 9.894], [0.071, 2.704, 6.826], [8.96, 0.892, 5.849], [2.002, 4.171, 9.996], [3.58, 0.452, 12.168], [0.576, 5.177, 11.995], [9.568, 8.339, 11.713], [9.948, 10.167, 6.317], [8.339, 5.241, 7.653], [8.464, 3.611, 5.635], [7.564, 1.532, 9.206], [8.44, 9.493, 12.064], [0.479, 8.453, 12.488], [4.234, 1.559, 13.191], [4.161, 2.634, 6.819], [5.199, 0.071, 7.968], [8.218, 5.172, 6.034], [0.951, 0.298, 6.315], [2.693, 2.35, 6.147], [10.4, 7.28, 6.035], [2.547, 5.174, 7.578], [3.906, 0.121, 8.946], [10.059, 8.554, 10.18], [8.208, 7.57, 8.934], [5.4, 6.366, 7.501], [3.919, 6.022, 5.451], [6.625, 0.3, 8.676], [1.715, 1.569, 8.476], [3.198, 1.432, 10.89], [4.995, 1.237, 6.842], [9.597, 8.398, 8.665], [3.162, 4.442, 8.906], [3.12, 7.67, 7.379], [1.366, 6.71, 5.633], [5.585, 5.512, 10.734], [8.176, 2.717, 18.44], [1.87, 9.748, 22.545], [1.871, 6.25, 22.549], [5.463, 4.367, 16.839], [4.013, 4.599, 18.399], [1.868, 2.747, 22.546], [6.779, 9.692, 17.423], [10.336, 1.631, 16.553], [3.951, 1.022, 18.431], [10.301, 6.24, 18.933], [2.411, 2.548, 14.906], [2.922, 4.75, 16.496], [7.683, 3.033, 15.481], [4.275, 4.5, 20.536], [0.18, 7.739, 16.767], [9.524, 4.505, 20.534], [3.021, 7.998, 22.121], [7.838, 7.834, 17.24], [2.893, 6.257, 18.691], [9.528, 7.997, 20.536], [5.423, 8.246, 16.674], [3.017, 0.998, 22.118], [6.796, 1.0, 20.732], [1.554, 6.417, 16.201], [0.435, 9.748, 21.016], [5.686, 6.249, 21.02], [3.979, 7.918, 18.44], [9.578, 8.096, 18.324], [9.521, 1.004, 20.533], [1.55, 4.5, 20.731], [9.561, 9.752, 22.484], [9.559, 2.752, 22.485], [8.32, 9.818, 18.704], [9.563, 6.249, 22.491], [0.311, 9.857, 18.705], [2.952, 2.875, 18.287], [1.59, 2.704, 16.678], [8.909, 4.533, 15.275], [6.8, 4.501, 20.73], [2.29, 10.282, 12.798], [0.243, 2.753, 18.851], [2.966, 9.633, 18.75], [4.271, 0.999, 20.535], [7.122, 6.249, 22.548], [4.312, 9.75, 22.493], [7.408, 5.79, 14.786], [6.609, 2.576, 17.165], [8.266, 1.0, 22.117], [5.48, 9.694, 18.925], [4.312, 6.247, 22.489], [8.271, 7.999, 22.12], [1.555, 7.999, 20.73], [3.017, 4.497, 22.12], [7.119, 2.751, 22.547], [6.802, 7.998, 20.731], [5.682, 2.751, 21.019], [7.121, 9.748, 22.546], [9.399, 1.065, 18.277], [9.982, 3.302, 14.194], [5.683, 9.748, 21.02], [2.236, 0.819, 17.244], [8.133, 5.09, 17.225], [0.432, 2.75, 21.016], [5.515, 6.313, 18.642], [8.269, 4.5, 22.119], [1.546, 0.999, 20.729], [9.584, 4.403, 18.455], [0.434, 6.25, 21.02], [5.409, 2.749, 18.898], [6.551, 6.304, 16.682], [4.277, 8.005, 20.538], [4.309, 2.749, 22.488], [3.014, 7.786, 16.541], [4.582, 9.625, 11.711], [10.328, 2.393, 12.983], [1.621, 7.4, 12.963], [4.306, 7.606, 15.794], [0.171, 4.573, 16.627], [5.728, 5.456, 13.639], [9.037, 1.569, 15.054], [5.385, 0.932, 16.996], [4.867, 6.295, 15.258], [4.603, 3.924, 14.368], [4.294, 4.756, 15.65], [0.589, 2.623, 11.717], [1.702, 10.13, 18.051], [1.611, 9.423, 11.722], [1.573, 6.667, 14.322]]}, "structure_after_r2SCAN": {"cell_angstrom": [10.5, 10.5, 28.0], "elements": "O Si O Si O O O Si Si Si Si O O O O O O O Si O O O O O O O O Si Si O O O Si Si Si Si O O O O O Si O Si Si O O Si O O O Si Si Si O O Si O O O O O O O O O O Si Si O O Si O O O O Hf O Hf O Hf O O O O O O O Hf O O O O Hf O Hf Hf Hf Hf Hf O O O O O O O O Hf Hf O O O O O O O O Hf Hf O O Hf O Hf O O Hf O Hf O Hf O O Hf O Hf O Hf Hf O Hf O O O O Be Be Be O Mg Mg O O O Be O Be Be O", "tags": "1110001101110111100011001101110100101100111100011110000000010000010000011221121111111212211212212211222212111121112221121222222221121121221211221111111111111111", "positions_angstrom": [[8.538, 4.157, 11.889], [3.651, 3.005, 13.611], [6.881, 2.749, 10.029], [8.991, 2.382, 6.554], [5.299, 9.043, 7.453], [9.316, 6.219, 5.468], [8.103, 0.891, 16.457], [8.558, 0.655, 11.896], [4.609, 7.704, 8.036], [1.608, 3.907, 11.491], [7.218, 3.21, 11.539], [1.696, 10.003, 10.274], [9.418, 9.768, 7.815], [9.656, 1.057, 13.018], [6.971, 5.611, 9.899], [2.855, 7.712, 11.871], [4.338, 5.166, 9.793], [3.86, 3.095, 8.341], [1.38, 1.75, 6.913], [6.755, 5.609, 5.46], [2.934, 3.874, 12.418], [4.526, 7.854, 9.654], [10.026, 8.776, 5.467], [5.055, 3.831, 6.202], [6.0, 4.313, 11.846], [8.668, 0.921, 10.275], [8.08, 2.36, 7.908], [4.277, 8.089, 11.259], [9.598, 5.366, 11.487], [9.064, 6.834, 12.004], [10.437, 7.407, 7.666], [7.363, 1.776, 12.33], [5.292, 5.45, 6.134], [2.692, 6.386, 6.485], [2.537, 0.682, 9.612], [8.342, 5.941, 9.094], [5.317, 6.764, 11.759], [9.621, 5.403, 9.875], [0.071, 2.704, 6.826], [8.96, 0.892, 5.849], [1.977, 4.213, 9.946], [3.686, 0.484, 12.144], [0.62, 5.175, 11.97], [9.634, 8.358, 11.704], [9.948, 10.167, 6.317], [8.339, 5.241, 7.653], [8.464, 3.611, 5.635], [7.578, 1.519, 9.191], [8.499, 9.507, 12.052], [0.548, 8.523, 12.471], [4.38, 1.62, 13.109], [4.161, 2.634, 6.819], [5.199, 0.071, 7.968], [8.218, 5.172, 6.034], [0.951, 0.298, 6.315], [2.693, 2.35, 6.147], [10.4, 7.28, 6.035], [2.547, 5.174, 7.578], [3.906, 0.121, 8.946], [10.1, 8.542, 10.165], [8.208, 7.57, 8.934], [5.4, 6.366, 7.501], [3.919, 6.022, 5.451], [6.625, 0.3, 8.676], [1.715, 1.569, 8.476], [3.27, 1.449, 10.87], [4.995, 1.237, 6.842], [9.597, 8.398, 8.665], [3.162, 4.442, 8.906], [3.12, 7.67, 7.379], [1.366, 6.71, 5.633], [5.602, 5.494, 10.703], [8.399, 2.872, 18.213], [2.111, 9.904, 22.308], [2.112, 6.407, 22.313], [5.673, 4.514, 16.633], [4.236, 4.742, 18.185], [2.11, 2.904, 22.309], [6.998, 9.834, 17.186], [10.549, 1.731, 16.366], [4.167, 1.159, 18.207], [10.542, 6.39, 18.686], [2.56, 2.656, 14.754], [3.124, 4.87, 16.327], [7.878, 3.193, 15.281], [4.516, 4.657, 20.299], [0.406, 7.933, 16.566], [9.766, 4.662, 20.298], [3.262, 8.155, 21.884], [8.058, 7.982, 17.023], [3.112, 6.421, 18.45], [9.77, 8.154, 20.3], [5.644, 8.396, 16.43], [3.259, 1.155, 21.881], [7.037, 1.157, 20.496], [1.762, 6.553, 16.1], [0.676, 9.905, 20.779], [5.927, 6.406, 20.783], [4.212, 8.077, 18.2], [9.791, 8.252, 18.102], [9.763, 1.161, 20.296], [1.791, 4.657, 20.494], [9.803, 9.909, 22.247], [9.801, 2.909, 22.249], [8.521, 9.968, 18.487], [9.804, 6.406, 22.255], [0.534, 10.01, 18.487], [3.178, 3.012, 18.115], [1.78, 2.836, 16.532], [9.124, 4.663, 15.06], [7.041, 4.658, 20.493], [2.407, 10.328, 12.818], [0.472, 2.91, 18.619], [3.178, 9.767, 18.54], [4.513, 1.156, 20.299], [7.364, 6.406, 22.312], [4.554, 9.907, 22.257], [7.606, 5.918, 14.587], [6.816, 2.72, 16.952], [8.508, 1.157, 21.881], [5.704, 9.844, 18.687], [4.554, 6.404, 22.252], [8.513, 8.156, 21.883], [1.796, 8.156, 20.493], [3.259, 4.654, 21.883], [7.36, 2.908, 22.31], [7.044, 8.155, 20.495], [5.923, 2.908, 20.783], [7.362, 9.905, 22.31], [9.609, 1.206, 18.07], [10.166, 3.351, 14.04], [5.924, 9.905, 20.784], [2.46, 0.958, 17.039], [8.342, 5.251, 17.009], [0.674, 2.907, 20.78], [5.74, 6.468, 18.426], [8.511, 4.657, 21.882], [1.788, 1.156, 20.492], [9.789, 4.552, 18.229], [0.676, 6.407, 20.783], [5.641, 2.9, 18.677], [6.768, 6.454, 16.463], [4.518, 8.162, 20.302], [4.55, 2.906, 22.251], [3.226, 7.947, 16.312], [4.668, 9.634, 11.709], [10.467, 2.393, 12.874], [1.713, 7.472, 12.91], [4.514, 7.755, 15.568], [0.367, 4.688, 16.422], [5.904, 5.56, 13.506], [9.21, 1.68, 14.914], [5.586, 1.089, 16.769], [5.046, 6.416, 15.076], [4.763, 4.02, 14.222], [4.479, 4.889, 15.478], [0.714, 2.607, 11.613], [1.923, 10.256, 17.816], [1.626, 9.555, 11.752], [1.669, 6.69, 14.223]]}, "run_times": ["melt and quench of 2 cells with the learned potential PET-MAD, 64 runs (160 atoms): 1,995 to 9,053 s each on 4 vCPUs (AMD EPYC, Intel Xeon).", "r²SCAN relaxation, 128 runs (160 atoms): 138 to 1,126 s each on 16 vCPUs (AMD EPYC, Intel Xeon).", "HSE06 single point, 4 runs (160 atoms): 583 to 738 s each on 16 vCPUs (Intel Xeon)."]}